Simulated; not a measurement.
{"material": "amorphous SiO₂/largely crystalline HfO₂ with an oxide layer of Nd", "family": "dipole layers between amorphous silica and largely crystalline hafnia", "design": {"dopant": "Nd", "codopant": null, "share": 50}, "added_cations_1e14_per_cm2": {"Nd": 7.26}, "method": "Learned potentials made this structure. NEP89 quenched the two films, and PET-MAD relaxed them, and then, with every mass set to 25 u, melted the middle of the stack at 5000 K, held it at 3200 K for 4.5 ps, cooled it to 1400 K in 9 ps and then to 100 K, and relaxed it. r²SCAN in our DFT code at 500 eV (PAW, Γ point, dipole correction) then relaxed it for up to 12 steps, towards 0.12 eV/Å. Atoms tagged 0 stayed where the potentials put them, and those tagged 2 moved as one body. The undoped stacks' and crystalline oxides' values were calculated beforehand in our DFT code, with the same PAW files. A threshold shift is the vacuum step of a blank, which is the same stack with a layer of HfO₂, less this stack's. The learned potential is poor for open 4f shells, so it melted La in place of Nd, and only the DFT relaxation tells the two apart. There Nd is trivalent, with its 4f electrons held in the core, so their levels are left out of the gap.", "check_against_measurements": "This method missed its check: for six elements, differences between mean shifts were 0.32 V off, where 0.25 was allowed and predicting no change gives 0.44. That supports a large change's direction, and not its size. The other quantities are unchecked. No measured shift was compared for Nd.", "limits": "There is no silicon channel, gate metal or fixed charge, and the layer was put at the interface by hand. The potentials have no explicit long-range electrostatics. PET-MAD's energies favour large dipoles more than r²SCAN's do, so it probably exaggerates differences between layers. The slab's free faces can set its gap. The melt's height is fixed by an assumed volume for each oxide, which the added thickness mostly repeats.", "note": "This is one small glass. Its step scatters from glass to glass by 0.6 to 1.2 V, depending on the layer, so only the mean of many is a prediction. A state's shares are as our DFT code divides it among the atoms, and another division would give other shares.", "caution": "Some of these results are doubtful; see the notes after them.", "zero_of_the_shifts": "The blank only adds HfO₂ to HfO₂, which should shift nothing, yet its vacuum step lies 0.26 ± 0.05 V from that of the stack with no layer, for an unknown cause. So the zero of these shifts is unsure by about that much, and those from the blank were mostly more negative than the measured ones.", "threshold_shift_of_all_cells_V": {"mean": -0.508, "standard_error": 0.069, "cells": 127, "mean_from_the_stack_with_no_layer": -0.242}, "r2SCAN": {"vacuum_step_hafnia_less_silica_eV": -0.342, "slab_gap_eV": 4.148, "highest_filled_state_shares": {"Si": 0.0, "O": 0.95, "Hf": 0.05, "Nd": 0.0}, "lowest_empty_state_shares": {"Si": 0.0, "O": 0.42, "Hf": 0.53, "Nd": 0.05}, "threshold_shift_V": -0.054, "largest_force_left_eV_per_angstrom": 0.079, "dopants": {"Nd": {"effective_coordination_number": 5.08, "oxygen_bond_angstrom": 2.382, "share_of_its_oxygens_on_Si": 0.57, "share_of_its_oxygens_on_Hf": 0.43}}, "Si_O_Si_bridges": 40, "oxygens_on_one_Si": 16, "O_O_bonds": 0}, "structure_from_the_learned_potentials": {"cell_angstrom": [10.5, 10.5, 31.0], "elements": "Si O O Si Si Si Si O O Si Si O Si O O O O O O Si O O Si O O O O Si O Si O Si O O O O O O Si O O O Si O Si O Si Si O Si O Si Si O O Si O O O O O O O Si O Si O O O O O O O O O O Hf O O O O O O Hf Hf O Hf Hf Hf Hf O Hf O O Hf Hf Hf O O O O O O Hf Hf O O O O O O O Hf O O Hf O O O O O Hf O Hf O O O O O O O Hf O Hf O Hf Hf O O O Hf O Hf Hf Nd O O Nd Nd Nd Nd O O O O O Nd O O Nd Nd O O O", "tags": "11100111110010101000110110011010100010101011100001110010100110110111010111121121121111111211121121112122112111212211122121112212122112112111221111111111111111111111", "positions_angstrom": [[3.526, 0.566, 16.019], [4.108, 4.378, 10.846], [6.232, 7.826, 11.926], [3.596, 3.694, 6.784], [5.059, 10.08, 8.604], [7.909, 4.712, 12.197], [5.608, 5.517, 14.202], [3.161, 10.036, 14.765], [4.154, 5.812, 13.553], [3.134, 0.395, 10.669], [6.963, 6.134, 8.372], [6.933, 4.547, 8.662], [8.982, 10.103, 11.204], [4.485, 0.013, 5.394], [9.174, 4.382, 13.173], [4.47, 0.942, 7.908], [3.543, 2.137, 15.567], [0.477, 1.61, 8.051], [4.698, 9.013, 7.456], [1.615, 8.083, 7.243], [5.585, 4.612, 15.532], [10.296, 5.877, 9.492], [4.222, 6.594, 6.737], [0.598, 4.436, 11.567], [7.875, 3.593, 11.009], [10.227, 4.294, 7.393], [6.672, 10.283, 8.771], [3.774, 9.888, 13.245], [8.283, 6.127, 11.549], [5.058, 1.201, 6.391], [6.536, 4.768, 13.039], [3.952, 9.093, 5.993], [9.713, 0.062, 9.824], [4.401, 7.62, 5.456], [2.312, 8.982, 6.034], [0.42, 6.954, 7.171], [2.471, 0.181, 17.197], [8.428, 6.353, 7.669], [4.217, 3.161, 9.827], [5.656, 6.439, 7.48], [10.068, 10.276, 12.382], [4.059, 3.789, 8.332], [6.932, 10.362, 13.309], [3.133, 8.47, 12.732], [7.149, 3.216, 9.583], [4.502, 2.638, 5.94], [7.608, 0.792, 7.872], [0.862, 3.185, 7.868], [8.03, 2.126, 8.743], [7.499, 7.464, 11.079], [3.217, 1.896, 10.086], [1.085, 5.111, 10.194], [9.959, 5.845, 7.91], [2.048, 3.235, 6.768], [8.774, 8.482, 10.922], [10.395, 0.1, 8.305], [6.804, 7.1, 9.634], [1.39, 3.783, 9.295], [3.802, 5.15, 6.136], [4.365, 9.935, 10.048], [5.364, 10.028, 13.35], [8.996, 0.065, 7.443], [0.708, 6.508, 13.245], [7.553, 7.764, 14.939], [0.916, 9.347, 8.044], [0.251, 4.987, 13.045], [5.734, 2.535, 9.914], [1.978, 5.945, 19.059], [6.688, 1.162, 6.556], [2.056, 6.372, 10.505], [2.917, 7.122, 7.652], [7.685, 9.153, 14.101], [2.24, 9.133, 19.196], [10.052, 5.231, 20.694], [9.346, 9.86, 20.886], [6.928, 0.143, 25.606], [9.962, 1.799, 17.076], [1.206, 7.819, 21.415], [8.858, 5.92, 23.966], [1.481, 3.525, 21.018], [9.457, 4.469, 18.358], [10.122, 3.879, 23.225], [0.967, 3.275, 17.443], [8.479, 0.937, 19.903], [0.947, 4.298, 19.248], [5.68, 3.489, 18.049], [0.656, 9.388, 17.659], [5.577, 6.121, 20.935], [0.374, 2.246, 22.254], [5.456, 5.72, 24.476], [9.231, 7.438, 21.811], [5.759, 2.261, 22.772], [6.194, 6.992, 14.523], [3.768, 9.311, 24.434], [5.742, 10.048, 20.952], [0.04, 5.846, 22.628], [7.795, 7.498, 23.26], [9.828, 10.368, 16.633], [8.772, 2.743, 15.736], [8.174, 1.724, 18.157], [6.84, 4.721, 25.45], [4.592, 0.509, 19.398], [0.56, 7.421, 23.73], [5.688, 9.762, 24.416], [2.43, 0.726, 19.487], [6.676, 8.222, 21.503], [7.602, 2.586, 23.516], [6.472, 5.935, 22.743], [7.468, 7.983, 16.575], [3.896, 7.11, 21.996], [2.18, 2.383, 23.351], [4.086, 4.726, 20.568], [2.932, 0.455, 23.178], [6.254, 7.79, 24.586], [0.688, 1.701, 15.366], [8.418, 8.152, 20.064], [6.625, 1.46, 20.707], [6.574, 0.175, 22.799], [4.814, 4.007, 23.453], [0.884, 7.862, 16.419], [3.702, 6.451, 24.978], [3.086, 3.973, 22.279], [4.725, 7.283, 19.423], [2.7, 7.489, 20.247], [8.737, 9.177, 23.877], [10.081, 0.711, 23.321], [3.988, 9.9, 21.781], [9.093, 2.307, 25.555], [2.535, 5.139, 16.119], [2.029, 5.546, 22.943], [4.648, 1.197, 24.002], [4.978, 2.678, 19.694], [4.155, 2.227, 21.573], [8.37, 0.836, 24.436], [0.388, 0.83, 18.842], [10.432, 9.151, 22.587], [8.494, 3.962, 24.651], [3.028, 2.631, 19.024], [1.623, 0.752, 21.366], [9.298, 2.571, 20.76], [2.652, 7.578, 23.734], [1.647, 9.51, 23.482], [8.372, 4.422, 20.007], [1.927, 3.29, 15.657], [4.331, 6.551, 11.319], [1.835, 10.013, 10.445], [7.544, 0.114, 11.771], [9.527, 6.513, 16.827], [9.641, 1.876, 13.752], [5.529, 8.906, 17.583], [0.892, 8.299, 11.515], [3.309, 0.589, 12.284], [0.949, 3.952, 14.056], [7.47, 6.292, 19.75], [8.829, 6.807, 14.76], [7.189, 9.654, 19.372], [6.511, 2.439, 16.075], [9.776, 8.13, 18.601], [7.292, 1.239, 14.066], [4.251, 5.38, 17.58], [2.594, 7.204, 14.914], [5.09, 0.335, 16.407], [6.481, 4.036, 20.73], [4.17, 7.416, 16.589]]}, "structure_after_r2SCAN": {"cell_angstrom": [10.5, 10.5, 31.0], "elements": "Si O O Si Si Si Si O O Si Si O Si O O O O O O Si O O Si O O O O Si O Si O Si O O O O O O Si O O O Si O Si O Si Si O Si O Si Si O O Si O O O O O O O Si O Si O O O O O O O O O O Hf O O O O O O Hf Hf O Hf Hf Hf Hf O Hf O O Hf Hf Hf O O O O O O Hf Hf O O O O O O O Hf O O Hf O O O O O Hf O Hf O O O O O O O Hf O Hf O Hf Hf O O O Hf O Hf Hf Nd O O Nd Nd Nd Nd O O O O O Nd O O Nd Nd O O O", "tags": "11100111110010101000110110011010100010101011100001110010100110110111010111121121121111111211121121112122112111212211122121112212122112112111221111111111111111111111", "positions_angstrom": [[3.768, 0.324, 16.153], [4.078, 4.339, 10.855], [6.255, 7.65, 11.953], [3.596, 3.694, 6.784], [5.059, 10.08, 8.604], [8.016, 4.584, 12.221], [5.812, 5.269, 14.295], [3.345, 9.827, 14.891], [4.336, 5.631, 13.712], [3.203, 0.315, 10.765], [6.963, 6.134, 8.372], [6.933, 4.547, 8.662], [9.054, 10.007, 11.24], [4.485, 0.013, 5.394], [9.29, 4.224, 13.195], [4.47, 0.942, 7.908], [3.749, 1.887, 15.677], [0.477, 1.61, 8.051], [4.698, 9.013, 7.456], [1.615, 8.083, 7.243], [5.805, 4.327, 15.608], [10.322, 5.867, 9.492], [4.222, 6.594, 6.737], [0.661, 4.409, 11.577], [7.945, 3.537, 10.979], [10.227, 4.294, 7.393], [6.672, 10.283, 8.771], [3.93, 9.711, 13.354], [8.347, 6.035, 11.638], [5.058, 1.201, 6.391], [6.651, 4.523, 13.074], [3.952, 9.093, 5.993], [9.721, 0.013, 9.84], [4.401, 7.62, 5.456], [2.312, 8.982, 6.034], [0.42, 6.954, 7.171], [2.73, -0.081, 17.342], [8.428, 6.353, 7.669], [4.209, 3.127, 9.835], [5.656, 6.439, 7.48], [10.135, 10.225, 12.422], [4.059, 3.789, 8.332], [7.096, 10.135, 13.42], [3.214, 8.301, 12.868], [7.158, 3.216, 9.576], [4.502, 2.638, 5.94], [7.608, 0.792, 7.872], [0.862, 3.185, 7.868], [8.03, 2.126, 8.743], [7.559, 7.36, 11.125], [3.255, 1.832, 10.186], [1.111, 5.118, 10.207], [9.959, 5.845, 7.91], [2.048, 3.235, 6.768], [8.871, 8.37, 11.013], [10.395, 0.1, 8.305], [6.899, 7.075, 9.652], [1.39, 3.783, 9.295], [3.802, 5.15, 6.136], [4.397, 9.897, 10.051], [5.52, 9.798, 13.481], [8.996, 0.065, 7.443], [0.93, 6.334, 13.37], [7.796, 7.524, 15.054], [0.916, 9.347, 8.044], [0.389, 4.841, 13.107], [5.741, 2.542, 9.912], [2.373, 5.547, 19.177], [6.688, 1.162, 6.556], [2.069, 6.388, 10.572], [2.917, 7.122, 7.652], [7.87, 8.891, 14.152], [2.533, 8.802, 19.32], [10.417, 4.874, 20.802], [9.614, 9.544, 21.034], [7.244, -0.21, 25.735], [10.223, 1.492, 17.126], [1.52, 7.454, 21.528], [9.174, 5.567, 24.094], [1.788, 3.196, 21.186], [9.842, 4.224, 18.42], [10.438, 3.526, 23.353], [1.274, 2.918, 17.477], [8.794, 0.627, 19.988], [1.369, 3.882, 19.337], [5.825, 3.218, 18.124], [0.929, 9.078, 17.803], [5.926, 5.76, 21.014], [0.679, 1.901, 22.377], [5.772, 5.367, 24.604], [9.543, 7.093, 21.937], [6.069, 1.916, 22.91], [6.489, 6.7, 14.59], [4.084, 8.958, 24.562], [6.051, 9.741, 21.075], [0.362, 5.492, 22.751], [8.11, 7.145, 23.388], [10.145, 10.056, 16.727], [8.953, 2.469, 15.869], [8.447, 1.459, 18.268], [7.156, 4.368, 25.578], [4.849, 0.22, 19.522], [0.876, 7.068, 23.858], [6.004, 9.409, 24.544], [2.717, 0.41, 19.602], [6.982, 7.891, 21.625], [7.918, 2.233, 23.645], [6.764, 5.595, 22.848], [7.646, 7.768, 16.685], [4.204, 6.767, 22.084], [2.496, 2.03, 23.479], [4.422, 4.349, 20.724], [3.248, 0.102, 23.307], [6.57, 7.437, 24.714], [0.855, 1.464, 15.356], [8.689, 7.852, 20.219], [6.926, 1.148, 20.832], [6.889, -0.178, 22.927], [5.13, 3.654, 23.581], [1.152, 7.524, 16.6], [4.017, 6.098, 25.106], [3.389, 3.612, 22.432], [5.041, 6.91, 19.477], [3.02, 7.143, 20.362], [9.052, 8.824, 24.006], [10.396, 0.358, 23.45], [4.306, 9.554, 21.909], [9.409, 1.954, 25.684], [2.738, 4.875, 16.155], [2.345, 5.193, 23.072], [4.964, 0.844, 24.131], [5.256, 2.426, 19.827], [4.474, 1.881, 21.71], [8.686, 0.482, 24.565], [0.621, 0.529, 18.969], [10.743, 8.807, 22.722], [8.81, 3.609, 24.779], [3.213, 2.376, 19.206], [1.927, 0.406, 21.485], [9.616, 2.236, 20.869], [2.967, 7.225, 23.862], [1.963, 9.157, 23.61], [8.76, 4.106, 20.067], [2.12, 3.036, 15.654], [4.318, 6.422, 11.553], [1.897, 9.923, 10.604], [7.608, -0.056, 11.856], [9.75, 6.288, 17.027], [9.747, 1.782, 13.835], [5.764, 8.641, 17.711], [0.99, 8.228, 11.722], [3.491, 0.419, 12.381], [1.058, 3.734, 14.071], [7.833, 5.97, 19.859], [9.102, 6.599, 14.944], [7.44, 9.326, 19.475], [6.701, 2.175, 16.198], [10.018, 7.872, 18.726], [7.47, 0.997, 14.201], [4.469, 5.135, 17.607], [2.799, 6.964, 15.054], [5.333, 0.087, 16.542], [6.827, 3.73, 20.758], [4.427, 7.18, 16.646]]}, "notes_on_the_results": {"known_limit": "Where our DFT code holds a lanthanide's 4f shell in the core, it uses pslibrary's PAW files with an added f projector. That projector was set by agreement with VASP, so a repeat in VASP isn't wholly independent. "}, "run_times": ["melt and quench of 2 cells with the learned potential PET-MAD, 64 runs (164 atoms): 2,869 to 5,592 s each on 4 vCPUs (AMD EPYC, Intel Xeon).", "r²SCAN relaxation in our DFT code, 127 runs (164 atoms): 146 to 1,504 s each on 16 vCPUs (AMD EPYC, Intel Xeon).", "HSE06 single point in our DFT code, 4 runs (164 atoms): 504 to 680 s each on 16 vCPUs (AMD EPYC, Intel Xeon)."]}